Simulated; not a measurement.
{"formula": "KF", "space_group": "Fm-3m", "property": "Seebeck coefficient against doping and temperature", "of": {"carriers": "holes"}, "method": {"name": "Boltzmann equation at a constant relaxation time, on HSE06's bands with spin–orbit coupling, as our own script fitted them to its levels and r²SCAN's", "program": "Our DFT code and BoltzTraP2 26.3.1", "known_error": "In our only tests with gaps over 1 eV in r²SCAN, on three oxides and TiCoSb, whose gaps reach 2.2 eV, it fell short of all 14 measured coefficients, typically by a third."}, "notes": ["BoltzTraP2 interpolated the bands from 98 k-points that symmetry leaves distinct, and misses further points near the edges by about 1 meV.", "Each mass is that of one parabolic band with as many holes and the same conductivity or Seebeck coefficient.", "While one sign of carrier conducts, the coefficient depends on how the relaxation time changes with energy, and not on its length. The second set of values has scattering in proportion to the density of states, which in doped crystals missed measurements by more, nearly always falling short, and sometimes had the wrong sign.", "Doping only moves the Fermi level in the static crystal's bands, which is crude at 10²¹ per cm³. Phonon drag and polarons are left out, and whether the crystal can be so doped or so heated isn't calculated.", "The remaining notes are on the crystal's structure and ground state.", "The gap of a halide in r²SCAN is typically 25 to 35% too narrow, by our tests."], "caution": "Some of these results are doubtful; see the notes after them.", "values": {"net_doping_per_cm3": [1e+18, 1e+19, 1e+20, 1e+21], "seebeck_coefficient_microvolt_per_K": {"300 K": [889, 691, 493, 303], "600 K": [971, 773, 574, 377], "900 K": [998, 799, 601, 402]}, "seebeck_coefficient_with_scattering_by_density_of_states_microvolt_per_K": {"300 K": [770, 572, 375, 194], "600 K": [907, 709, 511, 317], "900 K": [970, 771, 573, 376]}, "conductivity_over_relaxation_time_1e18_per_ohm_m_s": {"300 K": [0.0046, 0.046, 0.46, 4.5], "600 K": [0.0038, 0.038, 0.38, 3.7], "900 K": [0.0031, 0.031, 0.31, 3.1]}, "fermi_level_below_the_valence_band_top_eV": {"300 K": [-0.19, -0.13, -0.07, -0.01], "600 K": [-0.45, -0.33, -0.21, -0.09], "900 K": [-0.74, -0.56, -0.38, -0.2]}, "conductivity_mass_in_electron_masses": {"300 K": [6.1, 6.1, 6.1, 6.2], "600 K": [7.5, 7.5, 7.5, 7.5], "900 K": [9.1, 9.1, 9.1, 9.2]}, "seebeck_mass_in_electron_masses": {"300 K": [21, 21, 22, 22], "600 K": [20, 20, 20, 20], "900 K": [17, 17, 17, 16]}, "highest_power_factor_over_relaxation_time_1e10_W_per_m_K2_s": {"300 K": 42, "600 K": 53, "900 K": 50}, "doping_at_that_power_factor_per_cm3": {"300 K": 1e+21, "600 K": 1e+21, "900 K": 1e+21}, "seebeck_coefficient_at_that_power_factor_microvolt_per_K": {"300 K": 303, "600 K": 377, "900 K": 402}, "gap_of_these_bands_eV": 8.24}, "structure": {"cell": {"a": 5.318}, "sites": [["K", "4a", 0, 0, 0], ["F", "4b", 0.5, 0.5, 0.5]], "relaxed_in": "r²SCAN", "starting_structure": "a measured one from the Crystallography Open Database"}, "ground_state": {"method": "r²SCAN", "program": "our DFT code", "energy_above_hull_meV_per_atom": 0, "magnetic_order": "none"}, "notes_on_the_results": {"notes": ["The holes are so heavy that they may hop rather than move in bands, which the calculation assumes.", "The bands are r²SCAN's, corrected by a fit to HSE06's own levels at 58 k-points. Near the edges the fit misses a point that is left out of it by about 1 meV, on average.", "The bands have a gap of 8.24 eV, against a gap of 6.89 eV in r²SCAN with spin–orbit coupling.", "Within 0.3 eV of their top, the valence bands have maxima at Γ (one valley, shared by 2 bands), at Γ (one valley, 0.07 eV lower), at W (6 valleys, 0.18 eV lower) and at X (3 valleys, 0.21 eV lower). Valleys with a barrier of under 15 meV between them count as one.", "The highest power factor is sought among the dopings of 10¹⁷ to 10²¹ per cm³ that give the coefficient the carriers' own sign, and leave the Fermi level within 0.5 eV of the gap. At 300, 600 and 900 K it is still rising at one of those limits.", "The remaining notes are on the crystal's structure and ground state.", "Only estimates put some other structures of this formula higher, so one may still be lower. They rest partly on a stored DFT result in ABINIT's r²SCAN, shifted by a fit to the scale of our DFT code's r²SCAN, and partly on a structure that a learned potential relaxed, and DFT didn't."]}, "run_times": {"this_property": ["Our DFT code, r²SCAN+SOC single point with band energies, 4 runs (2 atoms, 6×6×6 k-mesh): from 4 s (bands at 10 k-points) to 6 s (bands at 8 k-points) on 4 vCPUs, summing to 21 s.", "Gaussian-process model of a hybrid's correction to the bands, 3 runs: 1 s each on 4 vCPUs (AMD EPYC), summing to 3 s.", "Our DFT code, HSE06+SOC single point with band energies, 2 runs (2 atoms, 5×5×5 k-mesh, light settings): 9 s (bands at 28 k-points) and 14 s (bands at 20 k-points) on 16 vCPUs.", "BoltzTraP2, band interpolation and Boltzmann transport (2 atoms, 4 bands, 98 irreducible k-points): 10 s on 4 vCPUs (AMD EPYC).", "BoltzTraP2, band interpolation and search for valleys (2 atoms, 4 bands, 98 irreducible k-points): 4 s on 4 vCPUs (AMD EPYC).", "Together these used 8.7 vCPU-minutes."]}}